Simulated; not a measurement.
{"formula": "Cs2NiAs2", "space_group": "Cmcm", "property": "Bader charges", "method": {"name": "r²SCAN+rVV10, with Bader's analysis of the density", "program": "our DFT code", "known_error": "In our tests on over 100 crystals, our DFT code's and VASP's mean charges of an element differed by 0.01 e in the median, and by about 0.3 e at most, in perchlorates, where our DFT code's match a calculation with all the electrons."}, "notes": ["A Bader charge is not an oxidation state: in a salt it's usually smaller, and in an alloy it also counts how the atoms share the space.", "Our own script averages the atoms' charges, and gives any maximum of the density on a bond between two like atoms of a non-metal or metalloid to those atoms."], "caution": "The crystal's structure or ground state is in some doubt; see the notes after the results.", "structure": {"cell": {"a": 7.119, "b": 14.368, "c": 6.095}, "sites": [["Cs", "4c", 0, 0.2089, 0.25], ["Cs", "4c", 0, 0.598, 0.25], ["Ni", "4a", 0, 0, 0], ["As", "8g", 0.1693, 0.909, 0.25]], "relaxed_in": "r²SCAN+rVV10", "starting_structure": "a calculated one from the Materials Project"}, "values": {"mean_charges_e": {"Cs": 0.71, "Ni": 0.01, "As": -0.71}, "mean_basin_volumes_Å3": {"Cs": 37.1, "Ni": 15.7, "As": 33.0}}, "ground_state": {"method": "r²SCAN+rVV10", "program": "our DFT code", "energy_above_hull_meV_per_atom": 0, "magnetic_order": "none"}, "notes_on_the_results": {"notes": ["The remaining notes are on the crystal's structure and ground state.", "At its size, the gap in r²SCAN+rVV10 is typically 20 to 40% too narrow, by our tests, and can be under half the real one."]}, "run_times": {"this_property": ["Our DFT code, r²SCAN+rVV10 single point with Bader charges (10 atoms, 128 k-points): 57 s on 4 vCPUs (Intel Xeon)."]}}